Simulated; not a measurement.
{"formula": "CoIrGaAl", "space_group": "F-43m", "property": "Bader charges", "method": {"name": "r²SCAN, with Bader's analysis of the density", "program": "our DFT code", "known_error": "In our tests on over 100 crystals, our DFT code's and VASP's mean charges of an element differed by 0.01 e in the median, and by about 0.3 e at most, in perchlorates, where our DFT code's match a calculation with all the electrons."}, "notes": ["A Bader charge is not an oxidation state: in a salt it's usually smaller, and in an alloy it also counts how the atoms share the space.", "Our own script averages the atoms' charges, and gives any maximum of the density on a bond between two like atoms of a non-metal or metalloid to those atoms.", "Electrons between the atoms, as in an electride, count as an atom's unless the density has a maximum there.", "The values leave out spin–orbit coupling.", "The remaining notes are on the crystal's structure and ground state.", "r²SCAN puts the magnetic metals Cr, Fe and Co too low in energy beside many of their compounds, so one that has been made can seem unstable, most of all where that element is among its competing phases.", "r²SCAN can give a metal moments that are too large, or that the real one lacks, and can choose the wrong order."], "values": {"mean_charges_e": {"Co": -0.36, "Ir": -2.4, "Ga": 0.62, "Al": 2.15}, "mean_basin_volumes_Å3": {"Co": 12.8, "Ir": 23.1, "Ga": 10.6, "Al": 4.7}}, "structure": {"cell": {"a": 5.897}, "sites": [["Co", "4a", 0, 0, 0], ["Ir", "4b", 0.5, 0.5, 0.5], ["Ga", "4c", 0.25, 0.25, 0.25], ["Al", "4d", 0.75, 0.75, 0.75]], "relaxed_in": "r²SCAN", "starting_structure": "a calculated one from the Alexandria database"}, "ground_state": {"method": "r²SCAN", "program": "our DFT code", "energy_above_hull_meV_per_atom": 37, "magnetic_order": "antiferromagnetic"}, "run_times": {"this_property": ["Our DFT code, r²SCAN single point with Bader charges (8 atoms, 2,048 k-points, spin-polarised): 1.7 min on 16 vCPUs (Intel Xeon)."]}}